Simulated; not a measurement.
{"formula": "Y6SnBi2Te3", "space_group": "C2/m", "property": "Mössbauer parameters", "of": {"nucleus": "119Sn"}, "method": {"name": "r²SCAN+rVV10", "program": "dft", "known_error": "In our tests its isomer shifts missed 27 measured ones by 0.12 mm/s on average, and its splittings were typically a quarter off, and too large for tin(II)."}, "notes": ["The parameters are for atoms at rest. Velocities are for the γ ray of 23.87 keV. The splitting has the sign of eQVzz, for the excited level's tabulated quadrupole moment Q of −132 mb (Stone, IAEA, INDC(NDS)-0833, 2021).", "The isomer shift is against CaSnO₃ or SnO₂, from the density at the nucleus by a straight line that is fitted to the measured shifts of 27 sites. How well it ranks similar crystals hasn't been tested.", "Spin–orbit coupling is left out, which can move the gradients at and beside Sn, Bi and Te. In our tests it moved some heavy elements' by next to nothing, and Bi's in Bi₂Se₃ by over half."], "values": {"sites": {"Sn": {"isomer_shift_mm_per_s": 1.84, "quadrupole_splitting_mm_per_s": -0.11, "Vzz_1e21_V_per_m2": 1.37, "asymmetry": 0.01, "Vzz_axis": "at 64° to its shortest bond (to Y)"}}}, "structure": {"cell": {"a": 19.146, "b": 4.397, "c": 8.782, "beta": 103.07}, "sites": [["Y", "4i", 0.1613, 0, 0.0828], ["Y", "4i", 0.1672, 0, 0.5808], ["Y", "4i", 0.5001, 0, 0.238], ["Sn", "2a", 0, 0, 0], ["Bi", "4i", 0.3332, 0, 0.6661], ["Te", "2c", 0, 0, 0.5], ["Te", "4i", 0.3313, 0, 0.1664]], "relaxed_in": "r²SCAN+rVV10", "starting_structure": "a calculated one from the Alexandria database"}, "ground_state": {"method": "r²SCAN+rVV10", "program": "dft", "energy_above_hull_meV_per_atom": 9, "magnetic_order": "none"}, "notes_on_the_results": {"notes": ["At Sn, a coarser mesh of k-points changes the quadrupole splitting by 0.01 mm/s.", "By Löwdin's projections, Sn's valence shell holds 1.37 s and 3.43 p electrons, of which the p orbital along the axis of Vzz holds 1.16 electrons, and the two across it 1.14 each on average. These counts move charge from anions to cations, so they compare only between sites with like neighbours, and to about 0.03 electron. In our tests an imbalance of under 0.2 electron followed the gradient poorly. In a few test crystals an s electron was worth about +3.6 mm/s of shift, and a p electron −0.4."]}, "run_times": {"this_property": ["r²SCAN+rVV10 single point with electric field gradients, 2 runs (12 atoms): 17 s (288 k-points) and 29 s (600 k-points) on 16 vCPUs (AMD EPYC).", "r²SCAN+rVV10 single point (12 atoms, 288 k-points): 30 s on 16 vCPUs (AMD EPYC).", "Together these used 20 vCPU-minutes."]}}